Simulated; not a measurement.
{"formula": "FePd", "space_group": "P4/mmm", "property": "core-level shift in X-ray photoemission", "of": {"line": "Pd 3d", "reference": "palladium, in space group 225"}, "method": {"name": "r²SCAN without spin–orbit coupling, with a core electron lifted to the Fermi level on one atom in a supercell of 32 atoms, and the valence electrons relaxed (ΔSCF). Our own script subtracts the reference crystal's result", "program": "VASP 6.6.1", "known_error": "Our only tests on magnets were ten lines of Fe, Co, Ni, NiO, Co₃Sn₂S₂, CuBi₂O₄ and VN (to which r²SCAN gives moments), of which divalent Cu's lay 1.5 eV below the measured one, and the others from 0.7 below to 0.4 above, while in ionic oxides without moments most lines were about 1 eV too high."}, "notes": ["A positive shift is a higher binding energy than the reference's. The initial-state part is from the level's depth in the ground state, and the screening part is positive where the hole is screened less well than in the reference. Satellites, vibrations and surfaces are left out.", "The level's depth is from the crystal's own cell, and the screening part from two runs of the supercell with the same settings, with the hole and without. There the hole's atom is a species of its own, and the others may have softer PAW files.", "The reference was calculated at its measured structure.", "The remaining notes are on the crystal's structure and ground state.", "r²SCAN puts the magnetic metals Cr, Fe and Co too low in energy beside many of their compounds, so one that has been made can seem unstable, most of all where that element is among its competing phases.", "r²SCAN can give a metal moments that are too large, or that the real one lacks, and can choose the wrong order."], "values": {"binding_energy_from_the_fermi_level_eV": 336.4, "binding_energy_shift_eV": 1.32, "initial_state_part_eV": 0.86, "screening_part_eV": 0.46, "counted_from": "the Fermi level", "reference_counted_from": "the Fermi level"}, "structure": {"cell": {"a": 2.706, "c": 3.738}, "sites": [["Fe", "1a", 0, 0, 0], ["Pd", "1d", 0.5, 0.5, 0.5]], "relaxed_in": "r²SCAN", "starting_structure": "a calculated one from the Materials Project"}, "ground_state": {"method": "r²SCAN", "program": "our DFT code", "energy_above_hull_meV_per_atom": 7, "magnetic_order": "ferromagnetic"}, "notes_on_the_results": {"notes": ["The spins were started in the crystal's ferromagnetic order. The reference, palladium, is calculated with no moments allowed, so any shift includes what the moments themselves do. The calculated moment on Pd, if it is real, would split the line into a multiplet. That is left out, since the level is averaged over both spins, so a spectrum's tallest peak may lie elsewhere. The hole changes its atom's valence moment from 0.4 to 0.1 μB. A real line then has satellites, and this is the energy of its best screened part."]}, "run_times": {"this_property": ["VASP, r²SCAN ground state with its core levels, 2 runs: 15 s (1 atom, 24×24×24 k-mesh) and 1.8 min (2 atoms, 7,514 k-points, spin-polarised) on 16 vCPUs (AMD EPYC).", "VASP, r²SCAN ΔSCF core-level binding energy from a ground state and a core-hole run, 2 runs: 4.9 min (27 atoms, 4×4×4 k-mesh) and 13 min (32 atoms, 75 k-points, spin-polarised) on 16 vCPUs (AMD EPYC).", "Together these used 5.2 vCPU-hours.", "Its runs, timed or not, include those on its reference."]}}